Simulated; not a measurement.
{"formula": "ZrS3", "space_group": "P2_1/m", "property": "the optical frequencies, with the atoms that move in each", "method": {"name": "lattice dynamics at Γ, starting from the crystal as relaxed in MS2", "program": "VASP 6.6.1", "run_in": "MS2", "as_run": ["VASP calculated the vibrations at Γ from displacements in MS2, for the relaxed crystal."], "in_general": "The harmonic frequencies at the zone centre of the primitive cell are calculated in the ground state's own method and magnetic order, for a metal or an insulator. They leave out the longitudinal shift, anharmonicity and the rest of the zone, so they can't show that a crystal is stable. Against 15 or more crystals' measurements, r²SCAN's and HSE06's highest frequency was typically 2 or 3% off, more if soft. Our DFT code gives the force constants, or VASP the forces on displaced atoms, from which our own scripts take them. The scripts impose the crystal's symmetry and the acoustic sum rule, and find the modes."}, "notes": ["VASP calculated the vibrations at Γ from displacements in MS2, for the relaxed crystal."], "values": {"lowest_optical_vibration_at_Γ_in_cm⁻¹": 76, "highest_vibration_at_Γ_without_the_longitudinal_shift_in_cm⁻¹": 525}, "structure": {"cell": {"a": 5.173, "b": 3.636, "c": 9.374, "beta": 97.39}, "sites": [["Zr", "2e", 0.2152, 0.25, 0.3508], ["S", "2e", 0.0246, 0.25, 0.818], ["S", "2e", 0.6229, 0.25, 0.8174], ["S", "2e", 0.7379, 0.25, 0.4481]], "relaxed_in": "MS2", "starting_structure": "a calculated one from the Materials Project"}, "notes_on_the_results": {"notes": ["Optical vibrations at Γ in cm⁻¹, each with the element that has the largest share of its kinetic energy: 76 (80% S), 92 (90% S), 92 (53% Zr), 114 (51% S), 135 (100% S), 140 (51% S), 140 (100% S), 218 (99% S), 229 (98% S), 233 (99% S), 236 (55% S), 242 (50% Zr), 275 (78% S), 275 (78% S), 279 (71% S), 298 (59% S), 315 (91% S), 319 (79% S), 352 (72% S), 522 (99% S), 525 (99% S). In a polar crystal these are the transverse frequencies.", "Each element's frequency in cm⁻¹, if one of its atoms moved in every primitive cell, all in step, with the other atoms held, as a root mean square over sites and directions: Zr 201 and S 270. That leaves out the forces between an atom and its own copies, the nearest 3.6 Å away, so an atom that moved alone could be far faster. The root mean square of all the frequencies at Γ, with the three acoustic ones as zero, is 254 cm⁻¹."]}, "run_times": {"this_calculation": ["VASP, MS2 forces in one displaced cell for Γ phonons, 16 runs (8 atoms, 144 k-points): 53 s to 1.9 min each on 16 vCPUs, summing to 22 min."]}}